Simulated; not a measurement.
{"material": "amorphous Ge₄₄Se₃₂Te₂₄", "family": "selector and phase-change alloys", "design": {"base": "Ge", "second": "Te", "second_percent": 24, "third": "Se", "third_percent": 32, "fourth": null, "fourth_percent": 0}, "nominal_atomic_percent": {"Ge": 44.0, "Se": 32.0, "Te": 24.0}, "method": "A learned potential (a NEP) cooled 6 melts of about 100 atoms (starting temperature 1200 K) at 0.7 K/ps, under 0.3 GPa, and another, PET-MAD, annealed them. r²SCAN+rVV10 then relaxed each glass's atoms and volume at 0 K. The melts were cooled under a load, which was chosen to bring six trial glasses near their measured densities. So fast a quench leaves more disorder than a real glass has, and the composition may really crystallise or unmix. The cells were relaxed in r²SCAN+rVV10 at one k-point, without spin, first by VASP and then more tightly by our DFT code, which moved a cell's atoms by up to 0.67 Å. The density, the neighbours, the spectrum and HSE06's levels are our DFT code's, of the cells as it left them. The moduli, the formation energy and any dielectric constant are VASP's, of the cells as VASP had left them. A cell counts as relaxed if no force is over 0.15 eV/Å. A learned potential proposes how the ions follow a strain or a field, and directions in which it slides are pinned. That can leave one cell's modulus a fifth too high. The moduli are Voigt's averages, an upper bound. Neighbours are counted within 0.4 Å of the sum of their covalent radii but not across four-membered rings, and their means are over the atoms. The mean bond length averages each kind of bond's median. The formation energy is from the elements' crystals and molecules, whose runs had their own cutoff and k-meshes, with no correction. The electrons' responses are plain r²SCAN's. The spectrum is our DFT code's, of independent electrons on a 2×2×2 mesh, with the empty bands raised by HSE06's shift. Tauc's line is fitted where α is 100,000 to 400,000 per cm. The index is at 1550 nm, from that spectrum alone. The index leaves out the defects' absorption, below the Tauc gap or under 0.25 eV in r²SCAN. From that cut up to the foot of the range of Tauc's fit, or to 0.2 eV above the cut if that is higher, ε₂ is capped by a curve of Tauc's form, (1 − cut/E)², which is scaled to meet the spectrum there, so that ε₂ falls to zero with no step. That shape is a choice. The index's standard error holds the cut and the cap still. A nearly gapless cell's index can be a fifth from the others'. In plain r²SCAN the mean gap of the cells is 0.60 eV at Γ, but 0.43 eV on the spectrum's mesh, so a gap at Γ can overstate a cell's band gap.", "check_against_measurements": {"summary": "Against measurements on chalcogenide films and glasses, this method's mean error, and its root-mean-square error in a change, were: density 3% low and 4% (32 cases, and 1 with no value); Young's modulus 14% low and 20% (32 cases); index 7% high and 11% (18 cases); dielectric constant κ 4% high and 24% (8 cases, and 2 with no value); Tauc gap 22% low and 29% (27 cases). Over amorphous materials of all sorts, they were 1% high and 2% for 50 bond lengths, and 1% high and 13% for 53 coordination numbers. Between like materials the Tauc gap did no better than predicting no change. There were too few cases to judge dielectric constant κ. No formation energy or thermal conductivity was compared. The check didn't have the cap on the spectrum, or our DFT code's relaxation, spectra and levels, so the errors with those are untested.", "properties": {"density": {"bar": "met", "least_change_taken_as_resolved": "10%"}, "Young's modulus": {"bar": "missed, with an error in a change of 20%, against a bar of 13% and 44% for predicting no change", "least_change_taken_as_resolved": "22%"}, "refractive index": {"bar": "missed, with an error in a change of 11%, against a bar of 3.5% and 22% for predicting no change", "least_change_taken_as_resolved": "13%"}, "mean bond length": {"bar": "missed, with an error in a change of 2.7% among films, against a bar of 2% and 22% for predicting no change", "least_change_taken_as_resolved": "4%"}, "mean coordination number": {"bar": "missed, with an error in a change of 13% (15% among films), against a bar of 10% and 69% for predicting no change", "least_change_taken_as_resolved": "17%"}}, "failed": {"Tauc gap, between like materials": "an error in a change of 29%, against a bar of 9% and 24% for predicting no change"}}, "density_g_per_cm3": {"mean": 5.049, "standard_error": 0.028, "cells": 6}, "youngs_modulus_gpa": null, "refractive_index": {"mean": 3.751, "standard_error": 0.086, "cells": 6}, "static_dielectric_constant": {"mean": 19.532, "standard_error": 0.894, "cells": 3}, "tauc_gap_ev": {"mean": 0.687, "standard_error": 0.055, "cells": 6}, "mean_coordination": {"mean": 2.89, "standard_error": 0.012, "cells": 6}, "mean_bond_length_angstrom": {"mean": 2.56, "standard_error": 0.007, "cells": 6}, "formation_energy_ev_per_atom": {"mean": -0.063, "standard_error": 0.001, "cells": 6}, "reuss_lower_bound_on_youngs_modulus_gpa": null, "neighbours": {"Ge": {"Ge": {"number": 0.538, "median_distance_angstrom": 2.535}, "Se": {"number": 1.697, "median_distance_angstrom": 2.455}, "Te": {"number": 1.295, "median_distance_angstrom": 2.696}}, "Se": {"Ge": {"number": 2.333, "median_distance_angstrom": 2.455}}, "Te": {"Ge": {"number": 2.375, "median_distance_angstrom": 2.696}, "Te": {"number": 0.069, "median_distance_angstrom": 2.845}}}, "spectrum": {"note": "Near and below the gap it includes the defect states that so fast a quench leaves. There one cell's transition can dominate, and so coarse a mesh can exaggerate it.", "photon_energy_ev": [0.2, 0.7, 1.2, 1.7, 2.2, 2.7, 3.2, 3.7], "epsilon_2": [0.0, 2.025, 3.32, 6.73, 8.647, 10.37, 11.838, 12.689]}, "each_cells_hse06_gap_between_levels_at_gamma_ev": [1.067, 0.953, 1.062, 0.542, 0.697, 0.916], "hse06_shift_of_the_spectrum_ev": 0.34, "each_cells_refractive_index": [3.672, 3.48, 3.617, 3.981, 4.016, 3.717], "notes_on_the_results": {"why_null": "Values of youngs_modulus_gpa and reuss_lower_bound_on_youngs_modulus_gpa that aren't known to be sound are left out.", "remarks": ["Cell 4 gave no response to a field. As VASP had left it, its gap in r²SCAN is under 0.25 eV, which is too narrow for a finite field.", "HSE06's highest filled and lowest empty levels at Γ may be a defect's.", "HSE06's shift is how much further apart it puts the six levels on each side of the gap, on average, than r²SCAN does.", "Tauc's line is fitted to the cells' mean r²SCAN spectrum of independent electrons, raised by HSE06's shift, where α is 100,000 to 400,000 cm⁻¹.", "The cells that have a spectrum have a mean density of 5.049 g/cm³.", "These cells' mean spectrum absorbs at the index's wavelength (α is about 20,000 cm⁻¹, before any cap), so that figure is the real part.", "The index depends on the place and the shape of its cut. With a linear ramp from 0.2 eV below the cut to 0.2 eV above it, in place of the cap, it would be 3.719."]}, "run_times": ["melt and quench on a learned NEP in LAMMPS, and an anneal on PET-MAD-S 1.6, 6 runs (100 atoms): 1,082 to 1,120 s each on 4 vCPUs (AMD EPYC).", "r²SCAN+rVV10 relaxation in our DFT code, 6 runs (100 atoms): 106 to 221 s each on 8 vCPUs (AMD EPYC, Intel Xeon).", "r²SCAN optical spectrum and HSE06 levels in our DFT code, 6 runs (100 atoms): 112 to 333 s each on 16 vCPUs (AMD EPYC, Intel Xeon)."]}